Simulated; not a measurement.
{"formula": "AuAsO4", "space_group": "C2/c", "property": "core-level shift in X-ray photoemission", "of": {"line": "Au 4f", "reference": "gold, in space group 225"}, "method": {"name": "r²SCAN without spin–orbit coupling, with a core electron taken out of one atom in a supercell of 48 atoms, and the valence electrons relaxed (ΔSCF). Our own script subtracts the reference crystal's result", "program": "VASP 6.6.1, with our DFT code and pydefect 0.10.1 for a charged supercell's images", "known_error": "In our tests on 16 lines of oxides with a gap, 11 shifts were 0.4 to 1.5 eV above the measured ones, by 1.1 on average, and the others, which were Ti's and those of the narrow-gap Bi₂O₂Se, were up to 0.8 below them."}, "notes": ["The hole leaves the supercell charged. The screening part includes a correction of +0.58 eV for its periodic images, with the electrons' permittivity of 3.4 to 4.5 that our DFT code gives in r²SCAN.", "Counted from the valence band's top, as the known error's measurements of such crystals are too, a shift tells as much of that top as of the atom's charge. Counted from the Fermi level, as most spectra are, the line would lie higher by up to that top's real distance from the conduction band. The top is r²SCAN's, whose error differs between kinds of state, so a small shift between two crystals with unlike tops may be the functional's.", "A positive shift is a higher binding energy than the reference's. The initial-state part is from the level's depth in the ground state, and the screening part is positive where the hole is screened less well than in the reference. Satellites, vibrations and surfaces are left out.", "The level's depth is from the crystal's own cell, and the screening part from two runs of the supercell with the same settings, with the hole and without. There the hole's atom is a species of its own, and the others may have softer PAW files.", "The reference was calculated at its measured structure.", "The remaining notes are on the crystal's structure and ground state.", "In our tests on compounds of Rh, Ir, Pd, Pt or Au with oxygen or a halogen, the gap in r²SCAN was typically 30 to 50% narrower than HSE06's, which may itself be too wide."], "values": {"binding_energy_from_the_valence_band_top_eV": 84.68, "binding_energy_shift_eV": 0.68, "initial_state_part_eV": -0.36, "screening_part_eV": 1.04, "counted_from": "the valence band's top", "reference_counted_from": "the Fermi level"}, "structure": {"cell": {"a": 8.031, "b": 5.879, "c": 7.849, "beta": 96.33}, "sites": [["Au", "4c", 0.25, 0.25, 0], ["As", "4e", 0, 0.0658, 0.25], ["O", "8f", 0.0212, 0.2291, 0.0743], ["O", "8f", 0.1808, 0.0861, 0.7826]], "relaxed_in": "r²SCAN", "starting_structure": "a calculated one from the Materials Project"}, "ground_state": {"method": "r²SCAN", "program": "our DFT code", "energy_above_hull_meV_per_atom": 0, "magnetic_order": "none"}, "run_times": {"this_property": ["Our DFT code, r²SCAN DFPT permittivity and Born charges with their ground state (12 atoms, 100 k-points, further k-points of its own for the field's response): 15 s on 16 vCPUs (AMD EPYC).", "pydefect, image-charge correction: 2 s on 4 vCPUs (AMD EPYC).", "Its runs, timed or not, include those on its reference."]}}